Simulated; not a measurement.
{"formula": "Cu2InAlTe4", "space_group": "I-4", "property": "point defect", "of": {"defect": "Fe on Cu's site", "site": ["Cu", "2c", 0, 0.5, 0.25]}, "method": {"name": "HSE06 supercell at one k-point, with the atoms held where r²SCAN+rVV10 left them after a search in PBEsol, and corrected for its size", "program": "VASP 6.6.1, with our DFT code for the band gap and the permittivities, and pydefect 0.10.1 for the correction", "known_error": "Twelve levels of V to Ni in five semiconductors, none an oxide or halide, lay 0.2 eV too near the valence band on average and up to 0.75."}, "notes": ["Charges from +3 to −3 were calculated, in a supercell of 48 atoms whose images lie 11.4 Å apart. There, at one mean-value k-point, away from Γ, VASP relaxed 37 defect structures with PBEsol, and then, with r²SCAN+rVV10, the best at each charge that the defect held. A relaxation stops, often at its first step in the second functional, once it is predicted to gain under 4 meV more in the first or 8 meV in the second, and that gain is counted. One that runs out of steps may have up to 50 meV left. The size correction (after Kumagai and Oba) uses a static permittivity of 11.6 to 11.9 by axis. Of two sites it is on the one that is lowest at a charge of +1, by 0.05 eV in PBEsol. Its other charges were started only there, and on another site its levels may differ.", "Where Fe has a partly filled d or f shell, its levels are less sure, since its structures and spins are r²SCAN's, and a hybrid too can misplace such a shell.", "Only the nearest neighbours are listed, so longer bonds may be left out.", "The remaining notes are on the crystal's structure and ground state.", "r²SCAN+rVV10 puts Cu's and Ag's filled d levels too high, so such a compound's gap is typically 0.6 to 1.1 eV too narrow, and can close.", "With spin–orbit coupling a gap in r²SCAN+rVV10 is usually too narrow, so it needn't be nearer the real one than the gap without."], "structure": {"cell": {"a": 6.106, "c": 12.182}, "sites": [["Cu", "2a", 0, 0, 0], ["Cu", "2c", 0, 0.5, 0.25], ["In", "2b", 0, 0, 0.5], ["Al", "2d", 0, 0.5, 0.75], ["Te", "8g", 0.2286, 0.2372, 0.1303]], "relaxed_in": "r²SCAN+rVV10", "starting_structure": "a calculated one, made by putting other elements into a structure from the Materials Project or the Crystallography Open Database and relaxing it with the learned potential PET-OMat"}, "values": {"host_band_gap_eV": 1.55, "stable_charges": [1, 0], "transition_levels": [{"charges": "+1/0", "above_valence_band_eV": 0.78, "below_conduction_band_eV": 0.77}]}, "ground_state": {"method": "r²SCAN+rVV10", "program": "our DFT code", "energy_above_hull_meV_per_atom": 2, "magnetic_order": "none"}, "notes_on_the_results": {"notes": ["VASP then ran HSE06 on three of the defect's structures and on the perfect cell, with the atoms held. Those are the states that were stable in r²SCAN or might become so, and the hybrid hasn't tested any other charge. The valence-band top is the perfect cell's highest level, moved by r²SCAN's step from its k-point to the true top, and the gap of 1.5 eV is HSE06's by our DFT code. These values leave out spin–orbit coupling, which narrows the ground state's gap by 0.18 eV.", "As the Fermi level rises through the gap, the defect's charge goes from +1 to 0. (+1/0) lies 0.78 eV above the valence-band top and 0.77 eV below the conduction-band bottom. No negative state was found to be stable in the gap.", "Counting from the valence-band top, the study from r²SCAN+rVV10's energies, in the same gap, has (+1/0) at 0.62 eV.", "At a charge of +1, with four unpaired electrons and 95% of the atoms' spin on one Fe, it has 4 Te at 2.64 Å, where Cu had 4 Te at 2.58 Å. At a charge of 0, with three unpaired electrons and 98% of the atoms' spin on one Fe, it has 4 Te at 2.61 Å, where Cu had 4 Te at 2.58 Å."]}, "run_times": {"this_property": ["Our DFT code, r²SCAN single point, 2 runs (8 atoms): 8 s (4×4×4 k-mesh) and 15 s (200 k-points) on 4 vCPUs (AMD EPYC).", "Our DFT code, r²SCAN single point with band energies, 3 runs (8 atoms): from 12 s (4×4×4 k-mesh, bands at 23 k-points) to 22 s (4×4×4 k-mesh, bands at 62 k-points) on 4 vCPUs (AMD EPYC), summing to 46 s.", "Our DFT code, HSE06 single point with band energies (8 atoms, 75 k-points, bands at 2 k-points): 67 s on 16 vCPUs (AMD EPYC).", "Our DFT code, r²SCAN DFPT Γ-point phonons, permittivity and Born charges with their ground state (8 atoms, 5×5×5 k-mesh, 7×7×7 k-mesh for the density and further k-points of its own for the field's response): 89 s on 16 vCPUs (AMD EPYC).", "pydefect, finite-size charge corrections, 40 runs: 2 to 3 s each on 4 vCPUs, summing to 91 s.", "Its runs, timed or not, include those on the perfect crystal, and the semilocal search for the defect's structures."]}}